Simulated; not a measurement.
{"formula": "ZrAu5Zn4", "space_group": "P4/mmm", "property": "magnetic ground state among collinear orders", "method": {"name": "r²SCAN", "program": "dft", "known_error": "On metals with no moment on V to Ni or in an f shell in our tests, it told rightly whether a magnet has a net moment or is an antiferromagnet in 4 of 7, gave moments to 7 of 18 that have no magnetic order, and made weak magnets' moments several times too large. Its competing phases and elements may have used any of our builds. Put on one zero, their energies agreed within 0.13 meV per atom in nine of ten, but about one magnetic run in fifty ended in another state."}, "notes": ["The moments are spins alone, and a site's is that within a sphere whose radius is about 0.4 of its atom's shortest bond.", "The values with spin–orbit coupling rest on a further run, with no atom moved and the spins started along c. All the others leave it out.", "r²SCAN can give a metal moments that are too large, or that the real one lacks, and can choose the wrong order."], "caution": "Some of these results are doubtful; see the notes after them.", "values": {"magnetic_order": "antiferromagnetic", "kind_of_order_is_decided_in_this_method": true, "net_moment_μB_per_formula_unit": 0.0, "site_moments_μB": {"Zr": [0.4, -0.4]}, "with_spin_orbit": {"sizes_of_spin_moments_μB": {"Zr": 0.4}}, "without_it_on_the_same_k_points": {"sizes_of_spin_moments_μB": {"Zr": 0.41}}, "list_of_orders": [{"order": "parallel spins", "energy_meV_per_magnetic_atom": 0}, {"order": "spins opposed in none of the Zr–Zr pairs at 3.18 Å, none at 4.49 Å and all at 16.30 Å", "energy_meV_per_magnetic_atom": 0.4}, {"order": "the ground state's order (spins opposed in 1/4 of the Zr–Zr pairs at 3.18 Å, half at 4.49 Å and none at 16.30 Å)", "energy_meV_per_magnetic_atom": 10.7}, {"order": "spins opposed in half of the Zr–Zr pairs at 3.18 Å, half at 4.49 Å and none at 16.30 Å", "energy_meV_per_magnetic_atom": 22}]}, "structure": {"cell": {"a": 3.168, "c": 16.388}, "sites": [["Zr", "1a", 0, 0, 0], ["Au", "1d", 0.5, 0.5, 0.5], ["Au", "2h", 0.5, 0.5, 0.1181], ["Au", "2h", 0.5, 0.5, 0.309], ["Zn", "2g", 0, 0, 0.2134], ["Zn", "2g", 0, 0, 0.4048]], "relaxed_in": "r²SCAN", "starting_structure": "a calculated one from the Alexandria database"}, "ground_state": {"method": "r²SCAN", "program": "dft", "energy_above_hull_meV_per_atom": 27}, "notes_on_the_results": {"notes": ["By their coarse meshes of k-points, the list's energies can be several meV off.", "Spins are opposed in 1/4 of the Zr–Zr pairs at 3.17 Å and in half at 4.48 Å. The spins form (100) layers 3.2 Å apart, two up and two down.", "This is the lowest state found from nine collinear starts. The list's distances and energies, per Zr, are from rougher runs with fewer k-points, on the structure relaxed from parallel spins. With the two compared states relaxed and with the full k-points, this state lies 4.1 meV per Zr below parallel spins. The list leaves out further states, from +34 up.", "In its magnetic order, a distortion strains the crystal by up to 1.9% and shifts atoms by up to 0.02 Å, which is averaged out in the structure that is given."]}}